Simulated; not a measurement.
{"formula": "Sr2GdRuO6", "space_group": "C2/m", "property": "band gap and magnetic moments under pressure", "method": {"name": "r²SCAN, from cells of slightly less and more volume with the shape and atoms relaxed, at 0 K", "program": "dft", "known_error": "In our tests of r²SCAN on nine mostly stiff crystals without moments, the gap's dE/d ln V was on average 1.0 eV from the measured one and its dE/dP 7 meV per GPa, though a soft crystal's error per GPa can be many times that, and those tests say nothing of a magnet's slopes."}, "notes": ["The remaining notes are on the crystal's structure and ground state.", "A real form can lie above another if it is made at high pressure or temperature. DFT can also misrank two forms, as r²SCAN puts rutile above anatase, and hcp Co above bcc.", "r²SCAN can choose the wrong magnetic order, or give one to a crystal that really has none."], "caution": "Some of these results are doubtful; see the notes after them.", "structure": {"cell": {"a": 9.981, "b": 5.8, "c": 5.873, "beta": 124.83}, "sites": [["Sr", "4i", 0.2463, 0, 0.7342], ["Gd", "2a", 0, 0, 0], ["Ru", "2d", 0, 0.5, 0.5], ["O", "4i", 0.27, 0, 0.1867], ["O", "8j", 0.0468, 0.2642, 0.317]], "relaxed_in": "r²SCAN", "starting_structure": "a calculated one from the Materials Project"}, "values": {"gap_slope_with_pressure_meV_per_GPa": -6.3, "gap_slope_with_log_volume_eV": 0.92, "least_direct_gap_slope_with_log_volume_eV": 1.11, "log_moment_slope_with_log_volume": 0.07, "hydrostatic_bulk_modulus_GPa": 146}, "ground_state": {"method": "r²SCAN", "program": "dft", "energy_above_hull_meV_per_atom": 6, "band_gap_eV": 1.08, "magnetic_order": "antiferromagnetic"}, "notes_on_the_results": {"notes": ["With 2% less and more volume (steps of 0.02 in ln V), and the shape and atoms relaxed, in the same magnetic order, the pressure changes by +3.03 and −2.79 GPa, which is a bulk modulus of 146 GPa. Each 1% of volume changes a by 0.34%, b by 0.38% and c by 0.24%, and the angles too.", "The r²SCAN gap changes by −19 meV when squeezed and by +18 meV when stretched, so dE/d ln V is 0.92 eV and dE/dP is −6.3 meV per GPa.", "The least direct gap changes by −23 meV when squeezed and by +21 meV when stretched, so its dE/d ln V is 1.11 eV and its dE/dP is −7.6 meV per GPa.", "The integral of the spin density's size, which is 1.00 μB per atom, changes by −0.14% when squeezed and by +0.14% when stretched, so d ln m/d ln V is 0.07.", "A slope of under 1 eV in the volume is within the method's error, so even its sign is unsure.", "The remaining notes are on the crystal's structure and ground state.", "The crystal lies 6 meV per atom above another structure of this formula, one from the Materials Project in space group P2_1/c.", "Without a U, the gap in r²SCAN of a compound with moments on an open d shell can be several times too narrow.", "The ground state leaves out spin–orbit coupling, which is strong on Ru, and can change or remove the moments, and with them the order and any gap."]}, "run_times": {"this_property": ["r²SCAN relaxation in a fixed cell, 9 runs (20 atoms, 150 k-points, spin-polarised): from 27 s (1 step) to 57 s (4 steps) on 16 vCPUs (AMD EPYC), summing to 6.2 min.", "r²SCAN single point with band energies, 3 runs (20 atoms, 150 k-points, bands at 37 k-points, spin-polarised): 14 to 32 s each on 16 vCPUs (AMD EPYC), summing to 71 s.", "Together these used 2.0 vCPU-hours."]}}